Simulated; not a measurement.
{"defect": "a dangling bond on O, backed by one Ge", "passivant": "Cl in place of the O", "place": "5.0 Å into the amorphous GeO₂ from interface 2, Ge(001) under GeO₂", "stack": "GeO₂ on Ge(001)", "series": ["one dangling bond's passivants (at H106, a dangling bond on O, backed by one Ge) in a stack of GeO₂ on Ge(001), by the passivant"], "model": "The clean cell has 193 atoms and is 11.4 × 11.4 Å in the plane. It repeats 18 Å of Ge and 11 Å of amorphous GeO₂, with no vacuum. In the plane the Ge has r²SCAN's lattice constant (a = 5.677 Å). The film is one small, fully bonded network of about 3.6 g/cm³, which stands in for the glass. The channel's atoms with one, two and three bonds to O number 4, 4 and 0 at interface 1, and 1, 4 and 3 at interface 2. The cell is one of 48 networks that were annealed by switching bonds under a model of springs, with six H atoms on chosen sorts of site. The learned potential PET-MAD relaxed the lowest, and r²SCAN chose among eight for a low energy, a clean gap, a small field in the channel and a usual density. The cell was aged until 47 anneals and pushes with PET-MAD proposed nothing that r²SCAN put 0.01 eV lower. r²SCAN then relaxed its atoms and its period. A real interface has many local structures, and this is only one.", "method": "Plane-wave PAW DFT in our DFT code, with waves that fade out about a cutoff of 510 eV and end at 561, the one k-point (¼, ¼, ¼) and 0.01 eV of Gaussian smearing. The meta-GGA r²SCAN and the screened hybrid HSE06 each relaxed all the atoms, at a fixed lattice. The learned potential PET-MAD, which knows no charge, relaxed 11 starts of the bare defect and 11 with the passivant, and proposed their forms. Rough neutral single points, and then the relaxed states' orbitals, suggested which charges could be stable with the Fermi level between about -1.6 and 1.9 eV on HSE06's scale below. No charge past ±4 was tried, nor past ±2 in a cell that differs from the clean one only by an O atom or an added H. r²SCAN relaxed the likeliest forms, and any that were built by rule, with the charge +1, 0 or −1 when bare and 0 with the passivant. HSE06 relaxed the lowest of them, and further starts. Each charge's lowest state was then solved again with a free spin and a search for lower electronic states. A charge counts only if it stays at the defect, and its periodic images are removed by this study's own solution of Komsa and Pasquarello's model for layered dielectrics. The single points are only of the charges that HSE06 holds. So small a cell can't show a shallow level. A layer's band edges are calculated apart, in the same functional on a k-mesh, and lined up by the potential at its inner atoms. They are the bulk material's, and lack a thin layer's confinement, though a monolayer's are those of the lone sheet. A crystal's have r²SCAN's shift from spin–orbit coupling, which nothing else has, and a glass's lie in the tails of its bands. No energy has vibrations or temperature.", "known_errors": "Against 10 measured activation energies of H₂'s reaction with dangling bonds and of the H's loss, with zero-point terms, HSE06 was 0.35 eV off on average (16% of their size). That missed our marks, but beat predicting no change between like cases. The others' mean misses were: HISS 0.36 eV (17%), r²SCAN 0.39 eV (18%). At the Si and Ge of a channel, its barriers counted from H₂ in the gas were on average 0.33 eV too low (21%), and its energies to free an H atom 0.48 eV too high (18%). Some of the measured barriers count from H₂ dissolved in the oxide, which could move that first error by 0.1 eV (6%) either way. Those are all in Si, SiGe, SiC or SiO₂, and no other material's, passivant's or step's energy was checked. r²SCAN's anharmonic X–H stretches were on average 2.6% from 12 measured ones, some of them on free surfaces. That failed our check, as it did no better between like cases than predicting no change. Against 10 measured levels of dangling bonds at Si and SiC under SiO₂, HSE06 was 0.58 eV off on average (28% of the gap). That failed our check, as it did no better between like cases than predicting no change. On Si its +1/0 levels were on average 0.31 eV too low (28%), and its 0/−1 levels 0.13 eV too high (12%). On SiC those of a C adatom over a second-layer C, which may not be the measured centre, were 2.01 eV too high (62%). Against 46 measured levels of main-group defects in bulk crystals, placed in the middle of such stacks' channels, HSE06 gave a value for 43, and was 0.13 eV off on average (7% of the gap). That missed our marks, but beat predicting no change between like cases. Against 24 measured levels of transition metals placed likewise, HSE06 was 0.18 eV off on average (13% of the gap). That passed our check. Against 9 measured levels in insulators, which are less surely assigned, HSE06 gave a value for 7, and was 0.54 eV off on average (8% of the insulator's calculated gap), mostly too low. That missed our marks, but beat predicting no change between like cases. Against 36 measured valence offsets at insulators, HSE06 was 0.73 eV off on average (36% of their size), mostly too low. That missed our marks, but beat predicting no change between like cases. HSE06's isotropic hyperfine couplings were a median of 22% from 9 measured ones. That missed our marks, but beat predicting no change between like cases. This stack's HSE06 barrier for holes from Ge into amorphous GeO₂, as a mean over its interfaces, is 0.64 eV (16%) under the median of 3 laboratories' measurements, which span 0.9 eV. A 4×4 k-mesh moved r²SCAN's formation energies of seven defects by up to 0.03 eV (about 1%) in a stack on Si that is 12 Å wide, and a Si vacancy's by 0.18 eV (about 5%) in one of 11 Å. The search for forms had one round unless the method says two, and it can miss a lower one, above all in a glass. After one round, a harder search put some charge over 0.1 eV lower in r²SCAN in 18 of 70 random defects, by 0.55 eV on average (19% of those formation energies) and up to 1.3. After two, a third round did so in 8 of 50 others, by 0.47 eV on average (23% of those formation energies) and up to 1.0. A state with fewer than two unpaired electrons had our DFT code's light search for lower electronic states, and its standard one lowered none of 180 such states. In 139 defects, VASP's r²SCAN levels on the same structures differed by 0.02 eV on average (0.8% of the first layer's HSE06 gap). In 73 cases drawn at random, a wider search from another seed found a passivated form over 0.1 eV lower in r²SCAN for 21, by up to 3.44 eV (74% of its binding energy). In 69 cases, VASP's r²SCAN binding energy on the same structures differed by 0.03 eV on average (0.5%).", "notes": ["Bare: The defect may have further levels in its own layer's wider gap, since a charge whose orbital lies in the bands of Ge can't be kept on it here.", "Bare: At a level outside the gap of Ge, one of the two charges would in time give its carrier to those bands. It stays at the defect here, since this thin cell's gap is wider or its own atoms hold it.", "With the passivant: No other charge was run, as no form had an orbital at the defect that could take one in that range. This cell can't show a shallow level.", "With the passivant: The defect may have further levels in its own layer's wider gap, since a charge whose orbital lies in the bands of Ge can't be kept on it here."], "conventions": "Edges, levels and orbitals count from each functional's own valence edge of Ge, where that layer comes nearest to the bare defect. A built-in field makes that edge vary with depth, which moves any energy that changes the charge. A binding energy is what it takes to remove the passivant, and a reaction energy is negative where passivation gives energy off. An energy at an edge or at mid-gap has the Fermi level there in Ge, and each defect in its lowest held charge. Atoms keep their numbers in the clean stack, added ones follow those, and z runs across the layers. Each near atom is at its periodic image nearest the defect, so a bond may cross the cell's edge. An IAO charge is an atom's charge in our DFT code's intrinsic atomic orbitals.", "band_edges_eV": {"HSE06": {"Ge": {"valence": 0.0, "conduction": 0.67}, "amorphous GeO₂": {"valence": -3.32, "conduction": 1.87}}, "HISS": {"Ge": {"valence": 0.0, "conduction": 0.93}, "amorphous GeO₂": {"valence": -3.81, "conduction": 2.48}}, "TASK": {"Ge": {"valence": 0.0, "conduction": 0.73}, "amorphous GeO₂": {"valence": -2.91, "conduction": 2.33}}, "r²SCAN": {"Ge": {"valence": 0.0, "conduction": 0.26}, "amorphous GeO₂": {"valence": -2.63, "conduction": 1.31}}, "G₀W₀ from HSE06, in the bulk crystal, on HSE06's scale, with no like correction to the defect's levels": {"known_error": "G₀W₀'s edges aren't shown to be better than the hybrids'.", "Ge": {"valence": -0.51, "conduction": 0.27}}}, "reaction_energy_at_mid-gap_eV": {"exchanging atoms with Cl₂ molecules and O₂ molecules": {"HSE06": -1.17, "HISS": -1.33, "r²SCAN": -1.12}}, "effect on the gap of Ge": {"bare, it has the charge −1 across the gap, as a fixed charge or an ionised acceptor; with the passivant, it is neutral across the gap": ["HSE06", "r²SCAN"], "bare, it has a deep level in the gap; with the passivant, it is neutral across the gap": ["HISS"]}, "lowest_held_charges_as_the_Fermi_level_rises_through_that_gap": {"bare": {"HSE06": ["−1"], "HISS": ["0", "−1"], "TASK": ["−1"], "r²SCAN": ["−1"]}, "passivated": {"HSE06": ["0"], "HISS": ["0"], "r²SCAN": ["0"]}}, "charge_transition_levels_eV": {"bare": {"0/−1": {"HSE06": -0.09, "HISS": 0.22, "TASK": -0.51}}, "passivated": "No deep level was found."}, "agreement_of_the_functionals": {"all_give_the_reaction_with_the_elements_one_sign": true, "all_give_one_effect_on_the_gap": false}, "bare_at_mid-gap_in_HSE06": [{"charge": "−1", "net_spin_moment_mu_B": 0, "atoms": [{"atom": "O105", "bonds_angstrom": {"Ge107": 1.652}, "iao_charge": -0.94, "iao_charge_in_the_clean_stack": -0.81}], "largest_move_of_a_host_atom_angstrom": {"within 5 Å": 0.27, "beyond": 0.15}, "localised_orbitals": [{"eV": -2.16, "spin": "both", "filling": 1.0, "share_on_the_near_atoms": 0.6, "largest_shares": {"O105": 0.32, "O189": 0.09, "O140": 0.06, "Ge107": 0.06}}, {"eV": -0.59, "spin": "both", "filling": 1.0, "share_on_the_near_atoms": 0.97, "largest_shares": {"O105": 0.85}}, {"eV": -0.47, "spin": "both", "filling": 1.0, "share_on_the_near_atoms": 0.98, "largest_shares": {"O105": 0.84}}], "included_correction_for_periodic_images_eV": 0.15}], "passivated_in_HSE06": [{"charge": "0", "net_spin_moment_mu_B": 0, "atoms": [{"atom": "Cl194", "bonds_angstrom": {"Ge107": 2.098}, "iao_charge": -0.24}], "new_bonds_angstrom": {"Ge107–Cl194": 2.1}, "largest_move_of_a_host_atom_angstrom": {"within 5 Å": 0.27, "beyond": 0.21}, "included_correction_for_periodic_images_eV": 0.0, "near_atoms_angstrom": {"Cl194": [0.0, 0.0, 0.0], "Ge107": [-1.7, -0.94, 0.79], "O155": [2.27, 0.36, -1.8], "O180": [-1.15, -1.68, 2.25], "O140": [-2.91, 0.29, 0.95], "O136": [0.98, 3.04, 0.05], "O189": [-2.36, -2.17, -0.26], "O135": [-0.75, -1.55, -2.84], "Ge112": [2.94, -1.25, -1.84], "O190": [-1.99, 3.12, -0.05], "O157": [3.34, -1.64, -0.21], "O144": [0.21, 1.0, -3.66], "Ge109": [-0.51, 3.8, 0.63], "O151": [1.36, -3.66, 0.22], "Ge119": [1.86, 1.26, -3.24], "Ge115": [-1.05, -0.18, -3.87], "O139": [1.94, -2.46, -2.6]}}], "run_times": ["r²SCAN relaxation in our DFT code, 7 runs (192 to 193 atoms): 119 to 794 s each on 16 vCPUs (AMD EPYC, Intel Xeon).", "search of the defect's forms with the learned potential PET-MAD, 2 runs (192 atoms): 94 to 107 s each on 16 vCPUs (Intel Xeon).", "r²SCAN single point with a search for lower states in our DFT code, 3 runs (192 to 193 atoms): 159 to 229 s each on 16 vCPUs (AMD EPYC, Intel Xeon).", "r²SCAN rough single points on the proposed forms in our DFT code, 2 runs (192 atoms): 73 to 194 s each on 16 vCPUs (AMD EPYC, Intel Xeon).", "HSE06 relaxation in our DFT code (193 atoms): 317 s on 32 vCPUs (AMD EPYC).", "HSE06 single point with a search for lower states in our DFT code, 3 runs (192 to 193 atoms): 42 to 72 s each on one H200.", "HSE06 relaxation in our DFT code, 3 runs (192 atoms): 21 to 55 s each on one H200.", "HISS single point with a search for lower states in our DFT code, 3 runs (192 to 193 atoms): 59 to 100 s each on one H200.", "TASK single point with a search for lower states in our DFT code, 3 runs (192 to 193 atoms): 150 to 968 s each on 16 vCPUs (AMD EPYC, Intel Xeon).", "r²SCAN relaxation in our DFT code, 3 runs (192 atoms): 13 to 14 s each on one H100.", "r²SCAN single point with a search for lower states in our DFT code (192 atoms): 13 s on one H100.", "HSE06 relaxation in our DFT code (192 atoms): 28 s on one H100.", "HSE06 single point with a search for lower states in our DFT code (192 atoms): 46 s on one H100.", "HISS single point with a search for lower states in our DFT code (192 atoms): 80 s on one H100."]}